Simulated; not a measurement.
{"formula": "LiFeSiO4", "space_group": "Pc", "property": "altermagnetism and spin splitting", "method": {"name": "r²SCAN+U (U = 2.5 eV on Fe)", "program": "dft", "known_error": "Its classing of a given order agreed with a second analysis for all 137 antiferromagnets in our tests, so it is as sure as the calculated order and structure."}, "notes": ["The remaining notes are on the crystal's structure and ground state.", "In our tests on oxides, the gap in r²SCAN with a U missed measured ones by 0.5 eV on average, and was about as often too wide as too narrow.", "r²SCAN+U can choose the wrong magnetic order, or give one to a crystal that really has none."], "structure": {"cell": {"a": 4.966, "b": 5.541, "c": 7.764, "beta": 128.98}, "sites": [["Li", "2a", 0, 0.1655, 0], ["Fe", "2a", 0.2467, 0.336, 0.7478], ["Si", "2a", 0.7453, 0.3321, 0.251], ["O", "2a", 0.036, 0.1756, 0.473], ["O", "2a", 0.4001, 0.3614, 0.2317], ["O", "2a", 0.6331, 0.2065, 0.0235], ["O", "2a", 0.8987, 0.3979, 0.772]], "relaxed_in": "r²SCAN+U (U = 2.5 eV on Fe)", "starting_structure": "a calculated one from the Materials Project"}, "values": {"is_altermagnet": false, "largest_spin_moment_within_a_sphere_μB": 3.82, "best_other_order_less_best_altermagnet_meV_per_magnetic_atom": -5.8}, "ground_state": {"method": "r²SCAN+U", "program": "dft", "energy_above_hull_meV_per_atom": 82, "magnetic_order": "antiferromagnetic"}, "notes_on_the_results": {"notes": ["In the calculated order, spins are parallel out to 4.29 Å, and opposed in all of the Fe–Fe pairs at 4.33 Å and in all at 4.97 Å. The real crystal's pattern can be another.", "It isn't an altermagnet, since a translation takes one spin's atoms to the other's, which makes the two spins' bands the same at every k-point. Of the orders that were searched, the best altermagnet lies 5.8 meV per Fe higher. That compares the best order of each sort on the structure and k-points of the search's rougher runs, and so leaves out what each gains by relaxing.", "The remaining notes are on the crystal's structure and ground state.", "Another structure of this formula, one from the Materials Project in space group R3, lies 62 meV per atom below the crystal."]}}